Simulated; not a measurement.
{"formula": "MnCr3Se8", "space_group": "R-3m", "property": "lattice thermal conductivity", "of": {"temperature_K": 300}, "method": {"name": "harmonic phonons by finite displacements in r²SCAN+rVV10", "program": "Our DFT code for the forces and phonopy 4.13 for the interpolation, with our own scripts for the force constants and sums", "known_error": "In our tests of r²SCAN, 11 of 136 crystals with a measured structure had an imaginary mode, and in 7 crystals whose lowest mode was at 20i to 73i cm⁻¹, VASP's lay within 9 cm⁻¹ of it."}, "notes": ["The electrons are smeared by 0.15 eV, which weakens any anomaly that comes from the Fermi surface.", "The k-points can move a metal's low modes far: in our tests a denser mesh raised one by half in one metal, and made a large imaginary one real in another.", "Wavevectors q are in the reciprocal axes of the conventional cell.", "The remaining notes are on the crystal's structure and ground state.", "Without a U, r²SCAN+rVV10 can turn an insulating sulfide or selenide with moments into a metal, as r²SCAN did GaV₄S₈ in our tests, though most such metals had no gap in HSE06 either.", "r²SCAN+rVV10 can give a metal moments that are too large, or that the real one lacks, and can choose the wrong order."], "caution": "Some of these results are doubtful; see the notes after them.", "structure": {"cell": {"a": 6.996, "c": 17.805}, "sites": [["Mn", "3a", 0, 0, 0], ["Cr", "9e", 0.5, 0, 0], ["Se", "6c", 0, 0, 0.2517], ["Se", "18h", 0.1655, 0.8345, 0.0812]], "relaxed_in": "r²SCAN+rVV10", "starting_structure": "a calculated one from the Alexandria database"}, "values": {"conductivity_W_per_m_K": null}, "ground_state": {"method": "r²SCAN+rVV10", "program": "our DFT code", "energy_above_hull_meV_per_atom": 35, "magnetic_order": "ferromagnetic"}, "notes_on_the_results": {"notes": ["No conductivity was calculated, since the Boltzmann equation needs every phonon to be real.", "The imaginary modes weren't calculated again with more k-points, although too few can make one where the bands are steep.", "There are imaginary modes at 1 of the 4 wavevectors that were calculated. The lowest calculated mode is 55i cm⁻¹ at q = (0, 0, 3/2). It has 61% of its kinetic energy on Se and 38% on Cr. So in r²SCAN the crystal would distort at 0 K, but that functional can invent such a mode in a magnetic metal. In our test it gave a stable ferromagnet (hcp Co) a mode of about 250i cm⁻¹ in two codes, where PBEsol has a real one at 266 cm⁻¹."]}, "run_times": {"this_property": ["Our DFT code, r²SCAN+rVV10 single point, 41 runs (spin-polarised): from 25 s (12 atoms, 400 k-points) to 4.8 min (24 atoms, 200 k-points) on 16 vCPUs, summing to 2.1 h.", "phonopy, phonon spectrum and thermal properties from given force constants (12 atoms): 2 s on 4 vCPUs (AMD EPYC).", "phonopy, phonon density of states from given force constants (12 atoms): 2 s on 4 vCPUs (AMD EPYC).", "Together these used 34 vCPU-hours."]}}